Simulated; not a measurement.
{"formula": "MgCdTe2", "space_group": "Pm", "property": "effective masses", "method": {"name": "r²SCAN+rVV10 without spin–orbit coupling or phonons, as the bare bands' conductivity masses, averaged over each edge's carriers at 300 K", "program": "The DFT code and BoltzTraP2 26.3.1", "known_error": "In our tests against HSE06 with spin–orbit coupling, r²SCAN's mean masses were 8% off for the electrons of 12 semiconductors and 13% off for the holes of nine, which were mostly too light."}, "notes": ["A carrier's mass is the harmonic mean over directions.", "The distance to the next band is the least at one k-point, among the states within 0.1 eV of the edge.", "Spin–orbit coupling on its heavy atoms can change the masses markedly.", "The remaining notes are on the crystal's structure and ground state.", "The gap in r²SCAN+rVV10 is typically 20 to 30% too narrow, by our tests.", "With spin–orbit coupling a gap in r²SCAN+rVV10 is usually too narrow, so it needn't be nearer the real one than the gap without."], "caution": "The crystal's structure or ground state is in some doubt; see the notes after the results.", "values": {"electron_mass_mₑ": 0.16, "electron_masses_by_direction_mₑ": {"along b": 0.13, "along c": 0.14, "normal to the bc plane": 0.25}, "electron_density_of_states_mass_mₑ": 0.16, "effective_density_of_conduction_states_at_300_K_per_cm3": 1.6e+18, "conduction_bottom_at": "Γ", "distance_to_the_next_conduction_band_eV": 0.66, "hole_mass_mₑ": 0.69, "hole_masses_by_direction_mₑ": {"at 9° from c": 0.33, "along b": 1.2, "at 9° from the normal to the bc plane": 2.0}, "hole_density_of_states_mass_mₑ": 1.1, "effective_density_of_valence_states_at_300_K_per_cm3": 2.8e+19, "valence_top_at": "Γ", "distance_to_the_next_valence_band_eV": 0.01}, "structure": {"cell": {"a": 7.862, "b": 4.66, "c": 7.87, "beta": 108.48}, "sites": [["Mg", "1a", 0, 0, 0], ["Mg", "1b", 0.2502, 0.5, 0.2663], ["Cd", "1a", 0.5095, 0, 0.5082], ["Cd", "1b", 0.5025, 0.5, 0.003], ["Te", "1a", 0.1188, 0, 0.3823], ["Te", "1a", 0.6288, 0, 0.8831], ["Te", "1b", 0.1217, 0.5, 0.8805], ["Te", "1b", 0.6395, 0.5, 0.3842]], "relaxed_in": "r²SCAN+rVV10", "starting_structure": "a calculated one from the Alexandria database"}, "ground_state": {"method": "r²SCAN+rVV10", "program": "dft", "energy_above_hull_meV_per_atom": 71, "magnetic_order": "none"}, "notes_on_the_results": {"notes": ["The remaining notes are on the crystal's structure and ground state.", "Another structure of this formula, one from the Materials Project in space group R3m, lies 68 meV per atom below the crystal."]}, "run_times": {"this_property": ["r²SCAN+rVV10 single point with band energies, 5 runs (8 atoms, 32 k-points): from 9 s (bands at 64 k-points) to 21 s (bands at 320 k-points) on 16 vCPUs (AMD EPYC), summing to 89 s.", "r²SCAN+rVV10 single point with band energies (8 atoms, 32 k-points, bands at 50 k-points): 22 s on 4 vCPUs (AMD EPYC).", "BoltzTraP2, band interpolation and Boltzmann transport (8 atoms, 4 bands, 609 irreducible k-points): 25 s on 4 vCPUs (AMD EPYC).", "Together these used 27 vCPU-minutes."]}}